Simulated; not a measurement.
{"formula": "Li2CePrO2Te2", "space_group": "P4mm", "property": "relaxed structure and formation energy", "method": {"name": "r²SCAN", "program": "our DFT code", "known_error": "On compounds of trivalent lanthanides with 4f in the core in our tests, it missed measured volumes by 1.5% and five formation enthalpies by 0.1 eV per atom on average. Its competing phases and elements may have used any of our builds. Put on one zero, their energies agreed within 0.13 meV per atom in nine of ten, but about one magnetic run in fifty ended in another state."}, "notes": ["A learned potential took the relaxation's first steps, and DFT finished it. No distortion of lower symmetry was looked for, except any that an order of spins or orbitals brings, so the crystal may be unstable against one.", "The hull is built from a list of measured and predicted phases of these elements, in the same method. Most of those were relaxed by a learned potential and then loosely by DFT, which in a few left the potential's cell as it was.", "A label such as Te1 counts that element's sites, in the structure's order.", "Our list of phases has no other structure of this formula, so none was compared.", "Pr is calculated as trivalent, with its 4f electrons held in the core, so their moment and levels are left out. Its PAW file is pslibrary's, regenerated with an added f projector that was set by agreement with VASP.", "r²SCAN can choose the wrong magnetic order, or give one to a crystal that really has none.", "The moment on Ce is the spin alone, without the orbital moment, which opposes the spin and is usually larger."], "caution": "Some of these results are doubtful; see the notes after them.", "values": {"formation_energy_eV_per_atom": -2.425, "energy_above_hull_meV_per_atom": 8, "band_gap_eV": 0.9, "gap_is_direct": true, "least_direct_gap_eV": 0.9, "density_g_per_cm3": 5.69, "volume_Å3_per_atom": 21.25, "magnetic_order_without_the_4f_moments_of_Pr": "antiferromagnetic", "kind_of_order_is_decided_in_this_method": false, "net_moment_without_the_4f_moments_of_Pr_μB_per_formula_unit": 0.0, "dimensions_of_bonding": 3, "is_polar": true, "nearest_neighbours_Å": {"Ce–O": 2.38, "Pr–O": 2.4, "Li–Te": 2.73}, "neighbours": {"Li": "4 Te (2 at 2.73 and 2 at 2.76 Å) [LiTe₄ tetrahedron, angles 99 to 115°]", "Ce": "4 O at 2.38 Å and 4 Te at 3.54 Å [CeO₄Te₄ square antiprism; 1 more Te at 4.18 Å]", "Pr": "4 O at 2.40 Å and 4 Te at 3.53 Å [PrO₄Te₄ square antiprism; 1 more Te at 4.21 Å]", "O": "2 Ce at 2.38 Å and 2 Pr at 2.40 Å", "Te1": "4 Li at 2.76 Å and 4 Pr at 3.53 Å", "Te2": "4 Li at 2.73 Å and 4 Ce at 3.54 Å"}, "shortest_distances_of_other_pairs_Å": {"Li–Li": 2.97, "Ce–Pr": 3.74}, "lowest_mixture_of_other_formulas": [{"formula": "Li2Te", "space_group": "Fm-3m", "share_of_atoms": 0.375, "formation_energy_eV_per_atom": -1.196, "structure_is_from": "the Materials Project"}, {"formula": "Ce2O2Te", "space_group": "I4/mmm", "share_of_atoms": 0.312, "formation_energy_eV_per_atom": -3.214, "structure_is_from": "the Materials Project"}, {"formula": "Pr2O2Te", "space_group": "I4/mmm", "share_of_atoms": 0.312, "formation_energy_eV_per_atom": -3.136, "structure_is_from": "the Materials Project"}], "energy_above_that_mixture_meV_per_atom": 8}, "structure": {"cell": {"a": 4.197, "c": 9.65}, "sites": [["Li", "2c", 0.5, 0, 0], ["Ce", "1a", 0, 0, 0.3819], ["Pr", "1b", 0.5, 0.5, 0.6173], ["O", "2c", 0.5, 0, 0.4976], ["Te", "1a", 0, 0, 0.8146], ["Te", "1b", 0.5, 0.5, 0.1812]], "relaxed_in": "r²SCAN", "before_relaxation": {"source": "a calculated one from the Open Quantum Materials Database", "space_group": "P4mm", "cell": {"a": 4.196, "c": 9.61}, "sites": [["Li", "2c", 0.5, 0, 0], ["Ce", "1a", 0, 0, 0.38], ["Pr", "1b", 0.5, 0.5, 0.6206], ["O", "2c", 0.5, 0, 0.5023], ["Te", "1a", 0, 0, 0.8187], ["Te", "1b", 0.5, 0.5, 0.1819]]}}, "notes_on_the_results": {"notes": ["Through its 4 Te, Li shares edges with 4 Li, 2 Ce and 2 Pr, and corners with 4 Li (Li–Te–Li 99 to 100°), 4 Ce and 4 Pr. Through its 4 O and 4 Te, Ce shares faces with 4 Ce, edges with 4 Li and 4 Pr, and corners with 8 Li and 4 Ce. Through its 4 O and 4 Te, Pr shares faces with 4 Pr, edges with 4 Li and 4 Ce, and corners with 8 Li and 4 Pr.", "The formation energy is relative to bcc Li, fcc Ce, double hcp Pr, O₂ molecules and trigonal Te.", "Holding 4f in the core leaves false steps in formation energy from one lanthanide to the next. In our tests against measurement, and relative to La₂O₃, the sesquioxides in plain r²SCAN are bound too weakly by 0.4 eV for each Pr, 0.25 for Nd and 0.1 for Sm, and too strongly by up to 0.1 for Tb to Er and 0.2 for Tm. Gd's and Lu's, with 4f in the valence, are 0.15 and 0.2 too weak on that scale. The steps are smaller in alloys. The energy above the hull mostly cancels these steps. r²SCAN leaves the 4f electron of trivalent Ce at the Fermi level, which can make an insulator a metal. A partly filled 4f shell has several states in r²SCAN, and a calculation can end in one that is up to 0.1 eV per atom above the lowest. A frozen 4f shell overstates the lanthanides' contraction. In our r²SCAN tests against measured cells, insulators' volumes were typically 2% too large with Pr or Nd and 1 to 2% too small with Dy to Tm, against 0.5% too large with Y, La or Lu. Pr's filled 4f level can really lie above the anions' bands, and narrow the gap greatly. Pr₂O₃'s measured optical gap is 3.9 eV (quoted by Boust et al., arXiv:2110.00400), while in our test HSE06 gave 5.3 with Pr's 4f shell frozen.", "The magnetic order is undecided, since the states that were compared may fill their orbitals differently.", "Its gap is called direct or indirect in the zone of the magnetic cell, which is 4 times as large as the crystal's primitive cell and folds its bands. The calculation leaves out spin–orbit coupling, which may narrow its gap. In our tests on 257 tellurides, it took 0.2 eV off the gap in the median, and up to 0.6.", "A further run with spin–orbit coupling gave no result, since in it the electrons did not reach self-consistency.", "Beside the open 4f shell of trivalent Ce, the gap in r²SCAN usually opens at the 4f levels, and one of this size was typically a third of HSE06's in our tests."]}, "run_times": {"relaxation_and_ground_state": ["The learned potential PET-OMat, first guess at the structure, which DFT may not use (8 atoms): 12 s on 4 vCPUs (AMD EPYC).", "Our DFT code, r²SCAN single point, 12 runs (spin-polarised): from 30 s (8 atoms, 64 k-points) to 2.4 min (16 atoms, 128 k-points) on 4 vCPUs (Intel Xeon), summing to 12 min.", "Our DFT code, r²SCAN single point, 2 runs (32 atoms, spin-polarised): 4.4 min (48 k-points, light settings) and 23 min (72 k-points) on 16 vCPUs (Intel Xeon).", "Our DFT code, r²SCAN relaxation (8 atoms, 100 k-points, spin-polarised, 8 steps): 3.4 min on 4 vCPUs (Intel Xeon).", "Our DFT code, r²SCAN relaxation (32 atoms, 36 k-points, spin-polarised, 8 steps): 35 min on 16 vCPUs (Intel Xeon).", "Our DFT code, r²SCAN single point (8 atoms, 72 k-points, light settings): 8 s on 4 vCPUs (Intel Xeon).", "Our DFT code, r²SCAN relaxation, with its SCF unconverged (32 atoms, 36 k-points, spin-polarised): 5.0 min on 16 vCPUs (Intel Xeon).", "Our DFT code, r²SCAN single point with band energies, 2 runs (32 atoms, 72 k-points, spin-polarised): 15 min (bands at 4 k-points) and 59 min (bands at 63 k-points) on 16 vCPUs (Intel Xeon)."]}}